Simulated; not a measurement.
{"material": "bilayer SnBi₂Te₄", "family": "van der Waals bilayers", "design": {"layer": "SnBi2Te4"}, "joint": "bilayer SnBi₂Te₄", "method": "Two layers in vacuum, at 0 K, with their atoms and lattice relaxed in r²SCAN+rVV10 (PAW, 500 eV, and 700 eV for the lattice). They are also pressed up to 1.2 Å closer and relaxed again, and the lower minimum is kept. Stiffnesses are those between the layers' centres of mass, with each plane of atoms free to move as a whole, and that for shear is the mean of two directions. The parted layers keep the joint's lattice. Where a crystal has two unlike gaps that alternate, only one is calculated. Band gaps are found on a k-mesh, where any spin–orbit shift is r²SCAN's, and any shift to HSE06 is interpolated from a mesh that may be coarser. Energies and forces have no spin–orbit coupling or dipole correction. No other stacking, magnetic order or charge-density wave is sought.", "check_against_measurements": {"summary": "Against the shear modes of few-layer graphene, hBN and 18 stacks of chalcogenides, measured by Raman scattering or pump and probe, the mean shear stiffness was 38% off in a change between two of them, and it met the check's bar only without Bi₂Te₃ (Zhao et al., 2014), which had been set aside beforehand. It was too low in every case, and by 26 to 62% in the tellurides, among them MnBi₂Te₄ (Bartram et al., 2022), the only magnet or ternary, and one crystal's softer direction was threefold off (Froehlicher et al., 2017). Against breathing modes the normal stiffness was too low in 17 of 20 crystals, and most of its error is from Bi₂Te₃ and MnBi₂Te₄, whose measurements others contradict. The gap was 0.15 Å wider on average than 26 bulk crystals' (Crystallography Open Database), or 0.08 Å without the four whose outermost atoms are pnictogens. The work of separation missed its bar, and at 0.19 J/m² off in a change did no better than predicting none.", "properties": {"shear stiffness": {"bar": "met", "least_change_taken_as_resolved": "40%"}, "normal stiffness": {"bar": "missed, with an error in a change of 76% on all 20 crystals, against a bar of 28%, and 104% for predicting no change", "least_change_taken_as_resolved": "80%"}, "gap between the layers": {"bar": "missed, with an error in a change of 0.33 Å, against a bar of 0.15, and 0.64 for predicting no change", "least_change_taken_as_resolved": "0.35 Å"}}, "failed": {"work of separation": "an error in a change of 0.19 J/m², against a bar of 0.10 and 0.19 for predicting no change"}}, "start": "The layers began as they lie in a library's structure of the crystal, which a learned potential had relaxed. The library doesn't list that structure as measured. Their gap began at 3.23 Å. Once relaxed, they were pressed 1.2 Å closer and relaxed again, which led to the same energy, within 0.002 J/m².", "spins": "The calculation has no spin polarisation.", "k_mesh": [14, 14], "values": {"normal_stiffness_GPa_per_nm": 30.1, "breathing_mode_per_cm": 12.7, "breathing_mode_share_of_rigid_motion": 0.98, "shear_stiffness_GPa_per_nm": 17.1, "shear_modes_per_cm": [9.6, 9.6], "gap_between_outermost_nuclei_angstrom": 2.944, "nearest_atoms": "Te–Te", "nearest_distance_angstrom": 3.89, "work_of_separation_J_per_m2": 0.309, "rigid_pull_angstrom_and_J_per_m2": [[-0.3635, 0.0321], [-0.1835, 0.0071], [-0.0035, 0.0], [0.1765, 0.0051], [0.3565, 0.0182], [0.5365, 0.0364], [0.7165, 0.0572], [0.8965, 0.0791], [1.0765, 0.1009]], "one_layer_as_it_lies_in_the_joint": {"method": "HSE06 plus r²SCAN's spin–orbit shift", "band_gap_eV": 0.38}, "bilayer": {"method": "HSE06 plus r²SCAN's spin–orbit shift; so small a gap may close between the mesh's points", "band_gap_eV": 0.16}}, "structure_before_relaxing": {"lattice_angstrom": [[4.4391, 0.0, 0.0], [-2.2195, 3.8443, 0.0], [0.0, 0.0, 43.2]], "symbols": ["Sn", "Te", "Te", "Bi", "Bi", "Te", "Te", "Sn", "Te", "Te", "Bi", "Bi", "Te", "Te"], "positions_angstrom": [[0.0, 0.0, 14.372], [2.22, 1.281, 16.232], [0.0, 2.563, 12.513], [0.0, 2.563, 18.29], [2.22, 1.281, 10.455], [0.0, 0.0, 19.983], [0.0, 0.0, 8.761], [2.22, 1.281, 28.828], [0.0, 2.563, 30.687], [0.0, 0.0, 26.968], [0.0, 0.0, 32.745], [0.0, 2.563, 24.91], [2.22, 1.281, 34.439], [2.22, 1.281, 23.217]], "layer": [0, 0, 0, 0, 0, 0, 0, 1, 1, 1, 1, 1, 1, 1]}, "structure": {"lattice_angstrom": [[4.4065, 0.0, 0.0], [-2.2032, 3.8161, 0.0], [0.0, 0.0, 43.2]], "symbols": ["Sn", "Te", "Te", "Bi", "Bi", "Te", "Te", "Sn", "Te", "Te", "Bi", "Bi", "Te", "Te"], "positions_angstrom": [[0.0, 0.0, 14.521], [2.203, 1.272, 16.375], [0.0, 2.544, 12.665], [0.0, 2.544, 18.43], [2.203, 1.272, 10.606], [0.0, 0.0, 20.13], [0.0, 0.0, 8.915], [2.203, 1.272, 28.683], [0.0, 2.544, 30.538], [0.0, 0.0, 26.829], [0.0, 0.0, 32.598], [0.0, 2.544, 24.773], [2.203, 1.272, 34.289], [2.203, 1.272, 23.074]], "layer": [0, 0, 0, 0, 0, 0, 0, 1, 1, 1, 1, 1, 1, 1]}, "run_times": ["r²SCAN+rVV10 relaxation of the lattice in the DFT code, 2 runs (14 atoms): 97 to 145 s each on 16 vCPUs (AMD EPYC).", "r²SCAN+rVV10 relaxation, 3 runs (7 to 14 atoms): 11 to 41 s each on 16 vCPUs (AMD EPYC, Intel Xeon).", "r²SCAN+rVV10 single points, 9 runs (14 atoms): 141 to 829 s each on 16 vCPUs (AMD EPYC, Intel Xeon).", "r²SCAN+rVV10 band edges, 4 runs (7 to 14 atoms): 6 to 15 s each on 16 vCPUs (AMD EPYC, Intel Xeon).", "r²SCAN spin–orbit band edges (7 atoms): 31 s on 16 vCPUs (AMD EPYC).", "HSE06 band edges, 2 runs (7 to 14 atoms): 37 to 161 s each on 16 vCPUs (AMD EPYC).", "r²SCAN spin–orbit band edges (14 atoms): 48 s on 60 vCPUs (AMD EPYC)."]}